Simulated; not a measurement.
{"formula": "GeSbCl", "space_group": "P2/m", "property": "effective masses", "method": {"name": "r²SCAN+rVV10 without spin–orbit coupling or phonons, as the bare bands' conductivity masses, averaged over each edge's carriers at 300 K", "program": "The DFT code and BoltzTraP2 26.3.1", "known_error": "In our tests against HSE06 with spin–orbit coupling, r²SCAN's mean masses were 8% off for the electrons of 12 semiconductors and 13% off for the holes of nine, which were mostly too light."}, "notes": ["The layers lie in the ab plane.", "A carrier's mass is the harmonic mean over directions.", "The distance to the next band is the least at one k-point, among the states within 0.1 eV of the edge.", "Spin–orbit coupling on its heavy atoms can change the masses markedly.", "Coordinates of k are in the reciprocal axes of the conventional cell."], "caution": "The crystal's structure or ground state is in some doubt; see the notes after the results.", "values": {"electron_mass_mₑ": 0.29, "electron_masses_by_direction_mₑ": {"along b": 0.18, "at 7° from a": 0.24, "at 7° from the normal to the ab plane": 1.4}, "electron_mass_within_layers_mₑ": 0.21, "electron_density_of_states_mass_mₑ": 0.37, "effective_density_of_conduction_states_at_300_K_per_cm3": 5.7e+18, "conduction_bottom_at": "zone-boundary point k = (0.5, 0.5, −0.5)", "distance_to_the_next_conduction_band_eV": 1.38, "hole_mass_mₑ": 0.33, "hole_masses_by_direction_mₑ": {"along b": 0.15, "at 6° from a": 0.56, "at 6° from the normal to the ab plane": 1.6}, "hole_mass_within_layers_mₑ": 0.23, "hole_density_of_states_mass_mₑ": 0.65, "effective_density_of_valence_states_at_300_K_per_cm3": 1.3e+19, "valence_top_at": "Γ", "distance_to_the_next_valence_band_eV": 0.08}, "structure": {"cell": {"a": 6.819, "b": 4.116, "c": 6.415, "beta": 91.61}, "sites": [["Ge", "2m", 0.1786, 0, 0.0132], ["Sb", "2n", 0.3564, 0.5, 0.8339], ["Cl", "2m", 0.227, 0, 0.3555]], "relaxed_in": "r²SCAN+rVV10", "starting_structure": "a calculated one from the Alexandria database"}, "ground_state": {"method": "r²SCAN+rVV10", "program": "dft", "energy_above_hull_meV_per_atom": 64, "magnetic_order": "none"}, "notes_on_the_results": {"notes": ["The remaining notes are on the crystal's structure and ground state.", "At its size, the gap in r²SCAN+rVV10 is typically 20 to 40% too narrow, by our tests, and can be under half the real one."]}, "run_times": {"this_property": ["r²SCAN+rVV10 single point with band energies (6 atoms, 128 k-points, bands at 88 k-points): 35 s on 4 vCPUs (Intel Xeon).", "r²SCAN+rVV10 single point with band energies, 4 runs (6 atoms, 128 k-points): from 9 s to 12 s (both of those: bands at 320 k-points) on 16 vCPUs (Intel Xeon), summing to 41 s.", "BoltzTraP2, band interpolation and Boltzmann transport (6 atoms, 3 bands, 586 irreducible k-points): 5 s on 4 vCPUs (AMD EPYC).", "Together these used 14 vCPU-minutes."]}}